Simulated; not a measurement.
{"formula": "Zr2TiN2", "space_group": "C2/m", "property": "optical response and colour of a metal", "method": {"name": "r²SCAN", "program": "dft", "known_error": "In our tests on 21 metals, its reflectance near 633 nm missed the measured one by 4 percentage points in the median, but by 19 to 28 in copper, TiN and AuAl₂, and in an earlier test by 38 in VN."}, "notes": ["The spectrum is that of independent particles, without local fields or spin–orbit coupling. The free electrons' damping isn't calculated, but taken as 0.1 eV. The transitions between bands are smeared by 0.1 eV, and their lifetimes, which would smooth peaks and dips, are left out.", "A reflectance is a flat surface's at normal incidence, and the colour is that of its mirror reflection in daylight. They and ε are means over polarisations. The film is free-standing and has that mean ε, and the sunlight is AM1.5G. The sphere is far smaller than the wavelength, and a value for a range is a mean over photon energy.", "The lowest plasmon is taken as the first energy at which ε₁ rises through zero with an ε₂ under 2, or under 5 if that zero is sharp. The strongest peak of energy loss can lie far higher. Over 8 eV ε₁ often grazes zero, so the plasmon can be many eV wide, and another zero could have counted. Its energy hasn't been tested against measurement."], "values": {"unscreened_plasma_energy_of_free_electrons_eV": 3.28, "least_unscreened_plasma_energy_over_polarisations_eV": 2.47, "polarisation_of_plasmon_and_onset": "in the direction in which the crystal conducts best", "lowest_plasmon_eV": 14.93, "interband_onset_eV": null, "reflectance_percent": {"450 nm": 50, "550 nm": 51, "633 nm": 52, "650 nm": 53}, "permittivity_at_633_nm": {"ε1": -0.09, "ε2": 18}, "interband_ε2": {"0.5 eV": 49, "0.75 eV": 43, "1 eV": 31, "1.25 eV": 27, "1.5 eV": 26, "2 eV": 17, "3 eV": 12, "5 eV": 6.3}, "plasmonic_quality_−ε1/ε2_at_633_nm": 0.01, "colour_CIELAB": {"L*": 77, "a*": 2, "b*": 1, "C*": 2}, "sunlight_absorbed_by_an_opaque_piece_percent": 44, "daylight_through_a_10_nm_film_percent": 28, "width_of_hyperbolic_range_eV": 0.0, "absorption_of_a_small_sphere_in_water_um2_per_um3": {"400 to 700 nm": 17, "700 to 1350 nm": 5.3}, "mean_interband_ε2_from_800_to_2500_nm": 34}, "structure": {"cell": {"a": 10.166, "b": 4.685, "c": 6.212, "beta": 114.15}, "sites": [["Zr", "4i", 0.0176, 0, 0.2626], ["Zr", "4i", 0.3267, 0, 0.8972], ["Ti", "4i", 0.3529, 0, 0.3955], ["N", "4i", 0.172, 0, 0.0894], ["N", "4i", 0.4938, 0, 0.7423]], "relaxed_in": "r²SCAN", "starting_structure": "a calculated one from the Alexandria database"}, "ground_state": {"method": "r²SCAN", "program": "dft", "energy_above_hull_meV_per_atom": 9, "magnetic_order": "none"}, "notes_on_the_results": {"notes": ["The free electrons' plasma energy is 3.28 eV (4.0 at 23° from c, 3.2 at 47° from a and 2.5 along b). The plasmon is given for light polarised in the direction in which the crystal conducts best. That polarisation's ε₁ first rises through zero at 3.93 eV, but with an ε₂ of 5.8 that is too damped to count as a plasmon. The lowest zero that is sharp, or has little loss, is the plasmon at 14.93 eV.", "Up to 8 eV, the mean ε₂ of the transitions between bands has a local peak of 7.2 at 6.7 eV. For light polarised in the direction in which the crystal conducts best, the ε₂ of the transitions between bands is already over 1 at 0.3 eV, the lowest energy that is looked at, so no onset is given. A clear window, in which it stays under 1 just above the plasmon, is looked for only where the plasmon lies under 5 eV.", "At 633 nm, by axis, ε is −4.5 + 20i at 12° from c, −1.9 + 16i at 12° from a and 6.1 + 16i along b. Depending on the polarisation, the reflectance runs from 46 to 58%, a contrast of 13 points by the unrounded values.", "The absorption of a small sphere of it in water has no strong, clear peak between 0.5 and 5 eV, but rises to 51 μm² per μm³ by 5 eV. The sphere's plasmon needs ε₁ near −3.5 and a small ε₂.", "From 0.37 eV to 2.90 eV, ε₁ is negative for one polarisation and positive for another, and that is the widest of several such stretches. But to count as hyperbolic it has to be larger in size than ε₂ in both, and no such range is 0.05 eV wide. Within that stretch it comes nearest at 0.50 eV, where ε is −31 + 59i along c and 14 + 41i along b."]}, "run_times": {"this_property": ["r²SCAN single point with independent-particle optics (10 atoms, 480 k-points, 73 empty bands): 19 min on 16 vCPUs (AMD EPYC)."]}}